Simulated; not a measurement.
{"series": "decomposition of an adsorbed fragment, as the crystal changes (reaction: GaCH₃* → Ga* + CH₃*; face: (001)-2×1; cover of the other sites: none; site: the two atoms of one dimer, bridged)", "what_changes": "the crystal", "about": "These values are gathered from the members' own records, and the series may have further members that aren't given here. A pair of members is compared in the methods that have both. The methods disagree on it if two put it in opposite orders, each by more than any stated margin, and it's otherwise too close to tell if one is within that margin. Signs are counted likewise. A percentage is null where the mean size is within the margin. Agreement between methods doesn't show that they're right.", "quantities": [{"quantity": "the reaction energy, in eV", "methods_and_checks": ["Plane-wave PAW DFT on slabs in the DFT code, with no zero-point terms. A learned potential proposed the structures, r²SCAN+rVV10 converged them, and any other method is a single point on those. This sort of step missed our check against measurements. Against a barrier that we estimated from the measured lifetime of SiH₃ on Si(001) and an assumed prefactor, with zero-point terms added and the lowest of our mechanisms, r²SCAN+rVV10 was 0.34 eV too low (36% of its size). On the same structures the error was 0.34 eV (37%) in HSE06-D3(BJ), 0.53 eV (56%) in rev-vdW-DF2, 0.40 eV (43%) in RPBE. RPBE has no dispersion term, so can put a state that dispersion binds, as it does a large adsorbed molecule, far too high. The methods' agreement is therefore also counted without it."], "members": [{"member": "Ge, bridging the two atoms of one dimer (Ge and Ge)", "note": "Its own record lists a doubt. ", "r²SCAN+rVV10": -0.88, "HSE06-D3(BJ)": -0.91, "rev-vdW-DF2": -0.93, "RPBE": -0.74}, {"member": "Si, bridging the two atoms of one dimer (Si and Si)", "note": "Its own record lists a doubt. ", "r²SCAN+rVV10": -1.22, "HSE06-D3(BJ)": -1.24, "rev-vdW-DF2": -1.32, "RPBE": -1.08}], "agreement": {"margin": 0.03, "all methods but RPBE": {"on_each_member's_sign": {"agree": 2, "disagree": 0}, "on_each_pair's_order": {"agree": 1, "disagree": 0}}, "all methods": {"on_each_member's_sign": {"agree": 2, "disagree": 0}, "on_each_pair's_order": {"agree": 1, "disagree": 0}}, "HSE06-D3(BJ) against r²SCAN+rVV10": {"on_each_member's_sign": {"agree": 2, "disagree": 0}, "on_each_pair's_order": {"agree": 1, "disagree": 0}, "mean_difference": -0.025, "mean_absolute_difference_as_percent_of_the_mean_size": 2.4, "mean_absolute_difference_in_changes_between_members_as_percent_of_their_mean_size": 2.9}, "rev-vdW-DF2 against r²SCAN+rVV10": {"on_each_member's_sign": {"agree": 2, "disagree": 0}, "on_each_pair's_order": {"agree": 1, "disagree": 0}, "mean_difference": -0.075, "mean_absolute_difference_as_percent_of_the_mean_size": 7.1, "mean_absolute_difference_in_changes_between_members_as_percent_of_their_mean_size": 14.7}, "RPBE against r²SCAN+rVV10": {"on_each_member's_sign": {"agree": 2, "disagree": 0}, "on_each_pair's_order": {"agree": 1, "disagree": 0}, "mean_difference": 0.14, "mean_absolute_difference_as_percent_of_the_mean_size": 13.3, "mean_absolute_difference_in_changes_between_members_as_percent_of_their_mean_size": 0.0}}}]}